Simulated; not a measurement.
{"formula": "Pb5Ge3O11", "space_group": "P3", "property": "relaxed structure and ground state", "method": {"name": "B3LYP", "program": "dft", "in_general": "The crystal is relaxed with density functional theory in a plane-wave PAW code, using B3LYP, a hybrid functional that was fitted to molecules, with a fifth of exact exchange, with spin. DFT starts from a learned potential's guess (PET-MAD or PET-OMat) where that lies near the starting structure, and from the starting structure too where the guess goes far. A few collinear magnetic orders are tried wherever a moment survives, and the relaxation keeps the starting symmetry unless such an order lowers it. All this is at 0 K, for perfectly ordered crystals, without zero-point energy, spin–orbit coupling, a Hubbard U or long-range dispersion forces. Here r²SCAN relaxes each crystal first and searches its magnetic orders. B3LYP then relaxes it again on a coarser k-mesh, and its energy is corrected to the usual mesh by the change that r²SCAN shows between the two. In HSE06, where we tested it, that leaves an error of about 2 meV per atom in an insulator, and up to 20 in a metal. Where both functionals give a crystal no moments and a gap of over 0.15 eV, and r²SCAN shows that the coarser mesh displaces its structure, that is corrected in the same way.", "caveats": ["Spin–orbit coupling, which is left out, may narrow this gap. In our tests on 186 insulators with lead, pooled over methods from PBE and r²SCAN to hybrids and G₀W₀, it took 0.3 eV off the gap in the median, and up to 1.4."]}, "structure": {"cell": {"a": 10.522, "c": 11.021}, "sites": [["Pb", "1a", 0, 0, 0], ["Pb", "1a", 0, 0, 0.3212], ["Pb", "1a", 0, 0, 0.6346], ["Pb", "1b", "1/3", "2/3", 0.3366], ["Pb", "1b", "1/3", "2/3", 0.6791], ["Pb", "1b", "1/3", "2/3", 0.9935], ["Pb", "3d", 0.3942, 0.0516, 0.5118], ["Pb", "3d", 0.4006, 0.0704, 0.1352], ["Pb", "3d", 0.4012, 0.3315, 0.8566], ["Ge", "3d", 0.0541, 0.7166, 0.1674], ["Ge", "3d", 0.054, 0.3269, 0.8299], ["Ge", "3d", 0.0641, 0.7102, 0.4668], ["O", "3d", 0.0268, 0.6308, 0.315], ["O", "3d", 0.0856, 0.8392, 0.8689], ["O", "3d", 0.1575, 0.5208, 0.8327], ["O", "3d", 0.1736, 0.4184, 0.1465], ["O", "3d", 0.1636, 0.1682, 0.482], ["O", "3d", 0.1913, 0.1461, 0.1583], ["O", "3d", 0.2006, 0.4606, 0.4731], ["O", "3d", 0.2868, 0.0294, 0.6893], ["O", "3d", 0.3578, 0.0925, 0.9364], ["O", "3d", 0.4293, 0.4131, 0.0619], ["O", "3d", 0.4337, 0.4225, 0.5708]], "relaxed_in": "B3LYP", "starting_structure": "a measured one from the Crystallography Open Database", "before_relaxation": {"space_group": "P3", "cell": {"a": 10.229, "c": 10.663}, "sites": [["Pb", "1a", 0, 0, 0], ["Pb", "1a", 0, 0, 0.3237], ["Pb", "1a", 0, 0, 0.6526], ["Pb", "1b", "1/3", "2/3", 0.3255], ["Pb", "1b", "1/3", "2/3", 0.6631], ["Pb", "1b", "1/3", "2/3", 0.9866], ["Pb", "3d", 0.3967, 0.0619, 0.5056], ["Pb", "3d", 0.4098, 0.0801, 0.1395], ["Pb", "3d", 0.4155, 0.3394, 0.8396], ["Ge", "3d", 0.0526, 0.715, 0.1665], ["Ge", "3d", 0.0536, 0.3258, 0.8255], ["Ge", "3d", 0.0627, 0.7098, 0.4707], ["O", "3d", 0.0218, 0.6218, 0.3171], ["O", "3d", 0.0808, 0.8297, 0.8602], ["O", "3d", 0.1507, 0.5223, 0.8276], ["O", "3d", 0.1659, 0.4175, 0.1643], ["O", "3d", 0.1685, 0.1623, 0.491], ["O", "3d", 0.1873, 0.1429, 0.1617], ["O", "3d", 0.1933, 0.4562, 0.4816], ["O", "3d", 0.2938, 0.0454, 0.6898], ["O", "3d", 0.3482, 0.0913, 0.9431], ["O", "3d", 0.425, 0.4213, 0.0585], ["O", "3d", 0.4408, 0.4292, 0.5841]]}}, "values": {"volume_Å3_per_atom": 18.54, "density_g_per_cm3": 6.74, "formation_energy_eV_per_atom": -1.537, "band_gap_eV": 4.15, "least_direct_gap_eV": 4.2, "magnetic_order": "none"}, "measured": ["Measured at 298 K: a = 10.229 Å and c = 10.663 Å (Baikie et al., Acta Crystallographica B, 2010; COD 2104666). The relaxed volume is 9.4% larger. In the measured cell, the relaxed fractional coordinates put every atom within 0.23 Å of its measured place."], "notes_on_the_results": {"notes": ["Relaxed Pb₅Ge₃O₁₁: space group P3, 57 atoms in the primitive cell, 18.54 Å³ per atom, 6.74 g/cm³", "Neighbours: Pb1 has 6 O (3 at 2.52 and 3 at 2.70 Å). Pb2 has 6 O (3 at 2.49 and 3 at 2.56 Å) [distorted PbO₆ trigonal prism]. Pb3 and Pb5 have 6 O (3 at 2.41 to 2.42 and 3 at 2.94 to 2.96 Å) [distorted PbO₃ trigonal pyramid; 3 more O at 3.44 Å]. Pb4 has 3 O at 2.43 Å [PbO₃ trigonal pyramid]. Pb6 has 6 O (3 at 2.47 and 3 at 2.85 Å) [3 more O at 3.38 Å]. Pb7 has 3 O (1 at 2.21, 1 at 2.27 and 1 at 2.34 Å) [PbO₃ trigonal pyramid]. Pb8 has 4 O at 2.25 to 2.70 Å [PbO₄, all to one side, with angles of 80 to 166°]. Pb9 has 4 O (3 at 2.23 to 2.48 and 1 at 2.90 Å) [PbO₄, all to one side, with angles of 77 to 164°; 2 more O at 3.26 to 3.34 Å]. Ge1, Ge2 and Ge3 have 4 O at 1.74 to 1.82 Å [GeO₄ tetrahedron, angles 102 to 115°]. O1 has 2 Ge at 1.81 and 1.82 Å (131° apart). O2, O4 and O8 have 1 Ge at 1.75 to 1.77 Å and 2 Pb (1 at 2.21 to 2.25 and 1 at 2.70 to 2.94 Å). O3 and O7 have 1 Ge at 1.77 to 1.79 Å and 3 Pb (2 at 2.34 to 2.47 and 1 at 2.90 to 2.96 Å). O5, O9 and O10 have 1 Ge at 1.74 to 1.78 Å and 2 Pb at 2.27 to 2.49 Å. O6 has 1 Ge at 1.75 Å and 3 Pb (1 at 2.52, 1 at 2.56 and 1 at 2.70 Å). O11 has 1 Ge at 1.74 Å and 1 Pb at 2.27 Å (Ge–O–Pb 119°). The shortest Ge–Ge distance is 3.30 Å, Pb–Ge 3.40 Å and Pb–Pb 3.45 Å.", "Formation energy: −1.537 eV per atom, from fcc Pb (space group Fm-3m), Ge (space group Fd-3m) and O₂ molecules.", "Magnetism: no moments.", "r²SCAN had relaxed the crystal to 17.23 Å³ per atom.", "Band gap (B3LYP): 4.15 eV, indirect, from A to L. The least direct gap is 4.20 eV, at Γ. Spin–orbit coupling, which is left out, may narrow this gap. In our tests on 186 insulators with lead, pooled over methods from PBE and r²SCAN to hybrids and G₀W₀, it took 0.3 eV off the gap in the median, and up to 1.4. On this structure r²SCAN's gap is 3.02 eV, and its least direct gap is 3.06 eV."]}, "run_times": {"this_calculation": ["The learned potential PET-MAD, first guess at the structure, which DFT may not use (57 atoms): 19 s on 4 vCPUs (Intel Xeon).", "r²SCAN single point, 3 runs (57 atoms): from 17 s (12 k-points, spin-polarised) to 83 s (4×4×4 k-mesh) on 16 vCPUs, summing to 2.1 min.", "r²SCAN single point (57 atoms, 9 k-points): 27 s on 4 vCPUs (AMD EPYC).", "r²SCAN relaxation (57 atoms, 12 k-points, 7 steps): 45 s on 16 vCPUs (Intel Xeon).", "B3LYP relaxation (57 atoms, 9 k-points, 7 steps): 3.5 min on 32 vCPUs (AMD EPYC).", "r²SCAN single point with band energies, 2 runs (57 atoms, 12 k-points): 28 s (bands at 14 k-points) and 34 s (bands at 19 k-points) on 16 vCPUs (AMD EPYC).", "B3LYP single point with band energies (57 atoms, 9 k-points, bands at 2 k-points): 2.6 min on 32 vCPUs (Intel Xeon).", "Together these used 4.4 vCPU-hours."]}}